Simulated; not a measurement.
{"formula": "ZrNbO4", "space_group": "I4_1md", "property": "phonon spectrum", "method": {"name": "harmonic phonons by finite displacements in r²SCAN", "program": "Our DFT code for the forces and phonopy 4.13 for the interpolation, with our own scripts for the force constants and sums", "known_error": "In our tests of r²SCAN, 11 of 136 crystals with a measured structure had an imaginary mode, and in 7 crystals whose lowest mode was at 20i to 73i cm⁻¹, VASP's lay within 9 cm⁻¹ of it."}, "notes": ["The force constants are from frozen waves at 4 distinct wavevectors, on a superlattice that is at least 11 Å across.", "The electrons are smeared by 0.15 eV, which weakens any anomaly that comes from the Fermi surface.", "The zone's boundary is listed only where a wave doubles the cell.", "The k-points can move a metal's low modes far: in our tests a denser mesh raised one by half in one metal, and made a large imaginary one real in another.", "The spectrum is that of this magnetic state, and weak moments that the real metal lacks could hide an instability.", "The dispersion's lines are in the reciprocal axes of the conventional cell, and run from Γ up to the wave that doubles the primitive cell. A point with * is interpolated, which is least sure for the lowest branches, and can make a real mode imaginary.", "A negative frequency is an imaginary one.", "Wavevectors q are in the reciprocal axes of the conventional cell.", "The remaining notes are on the crystal's structure and ground state.", "Without a U, r²SCAN can turn an insulating oxide or halide with moments into a metal.", "r²SCAN can give a metal moments that are too large, or that the real one lacks, and can choose the wrong order."], "caution": "Some of these results are doubtful; see the notes after them.", "values": {"has_imaginary_modes": true, "most_imaginary_frequency_cm-1": -356, "most_imaginary_at": "q = (1/2, 0, 1/2)", "highest_frequency_cm-1": 709, "optical_frequencies_at_gamma_cm-1": [80, 80, 104, 131, 193, 193, 216, 216, 220, 244, 244, 244, 247, 299, 299, 305, 305, 324, 353, 367, 367, 383, 426, 426, 461, 483, 483, 491, 491, 503, 510, 626, 709], "frequencies_at_zone_boundary_cm-1": {"q = (1/2, 0, 1/2)": [-356, -235, 76, 88, 134, 137, 153, 169, 174, 198, 211, 235, 239, 243, 248, 264, 271, 272, 281, 298, 323, 338, 343, 355, 365, 407, 408, 413, 480, 482, 488, 497, 510, 546, 626, 690], "q = (1/2, 1/2, 0)": [-151, -151, 98, 98, 106, 106, 153, 153, 170, 170, 215, 215, 235, 235, 264, 264, 277, 277, 312, 312, 330, 330, 379, 379, 382, 382, 429, 429, 475, 475, 482, 482, 537, 537, 657, 657], "q = (0, 0, 1)": [66, 66, 87, 87, 114, 114, 195, 195, 229, 229, 237, 237, 261, 261, 279, 279, 290, 290, 313, 313, 314, 314, 363, 363, 391, 391, 412, 412, 481, 481, 504, 504, 520, 520, 673, 673]}, "dispersion_cm-1": {"(ζ, 0, 0)": {"ζ = 0": [0, 0, 0, 80, 80, 104, 131, 193, 193, 216, 216, 220, 244, 244, 244, 247, 299, 299, 305, 305, 324, 353, 367, 367, 383, 426, 426, 461, 483, 483, 491, 491, 503, 510, 626, 709], "ζ = 1/2*": [-119, -43, 72, 93, 103, 116, 132, 174, 189, 221, 225, 227, 237, 242, 258, 267, 268, 291, 294, 334, 341, 352, 353, 356, 376, 399, 423, 428, 473, 477, 487, 490, 517, 552, 632, 693], "ζ = 1": [66, 66, 87, 87, 114, 114, 195, 195, 229, 229, 237, 237, 261, 261, 279, 279, 290, 290, 313, 313, 314, 314, 363, 363, 391, 391, 412, 412, 481, 481, 504, 504, 520, 520, 673, 673]}, "(ζ, ζ, 0)": {"ζ = 0": [0, 0, 0, 80, 80, 104, 131, 193, 193, 216, 216, 220, 244, 244, 244, 247, 299, 299, 305, 305, 324, 353, 367, 367, 383, 426, 426, 461, 483, 483, 491, 491, 503, 510, 626, 709], "ζ = 1/4*": [-42, 54, 77, 90, 100, 114, 138, 166, 176, 188, 190, 212, 215, 254, 259, 265, 270, 289, 303, 328, 333, 351, 361, 364, 380, 408, 429, 430, 472, 477, 487, 497, 517, 532, 623, 701], "ζ = 1/2": [-151, -151, 98, 98, 106, 106, 153, 153, 170, 170, 215, 215, 235, 235, 264, 264, 277, 277, 312, 312, 330, 330, 379, 379, 382, 382, 429, 429, 475, 475, 482, 482, 537, 537, 657, 657]}, "(0, 0, ζ)": {"ζ = 0": [0, 0, 0, 80, 80, 104, 131, 193, 193, 216, 216, 220, 244, 244, 244, 247, 299, 299, 305, 305, 324, 353, 367, 367, 383, 426, 426, 461, 483, 483, 491, 491, 503, 510, 626, 709], "ζ = 1/2*": [-267, -189, 69, 69, 97, 97, 175, 183, 183, 213, 232, 232, 241, 243, 258, 258, 259, 263, 268, 319, 319, 345, 345, 350, 370, 405, 405, 415, 483, 483, 494, 506, 508, 508, 627, 707], "ζ = 1": [66, 66, 87, 87, 114, 114, 195, 195, 229, 229, 237, 237, 261, 261, 279, 279, 290, 290, 313, 313, 314, 314, 363, 363, 391, 391, 412, 412, 481, 481, 504, 504, 520, 520, 673, 673]}}, "density_of_states": {"bin_width_cm-1": 40, "percent_of_modes": [0, 2, 7, 5, 8, 10, 11, 8, 8, 7, 7, 2, 12, 3, 0, 2, 2, 2], "percent_imaginary": 4.7}, "mean_frequency_cm-1": null, "zero_point_energy_meV_per_atom": null, "vibrational_entropy_J_per_K_mol_atoms": null, "isochoric_heat_capacity_J_per_K_mol_atoms": null}, "structure": {"cell": {"a": 6.839, "c": 6.364}, "sites": [["Zr", "4a", 0, 0, 0], ["Nb", "4a", 0, 0, 0.4985], ["O", "8b", 0, 0.2996, 0.5155], ["O", "8b", 0, 0.305, 0.0009]], "relaxed_in": "r²SCAN", "starting_structure": "a calculated one from the Alexandria database"}, "ground_state": {"method": "r²SCAN", "program": "our DFT code", "energy_above_hull_meV_per_atom": 95, "magnetic_order": "ferromagnetic"}, "notes_on_the_results": {"notes": ["The imaginary modes weren't calculated again with more k-points, although too few can make one where the bands are steep.", "There are imaginary modes at 2 of the 4 wavevectors that were calculated. The lowest calculated mode is 356i cm⁻¹ at q = (1/2, 0, 1/2). It has 76% of its kinetic energy on O and 21% on Zr. O moves furthest. So in r²SCAN the crystal would distort at 0 K, but that functional can invent such a mode in a magnetic metal. In our test it gave a stable ferromagnet (hcp Co) a mode of about 250i cm⁻¹ in two codes, where PBEsol has a real one at 266 cm⁻¹.", "The sums over the modes don't count as values, since they need every mode to be real. With every imaginary mode, which is 4.7% of all, taken as a real one of the same size, the sums over the zone give a mean frequency of 315 cm⁻¹, a zero-point energy of 58.6 meV per atom, and at 298 K an entropy of 20.7 and a heat capacity of 20.2 J/(K·mol of atoms). The lowest gap in the spectrum runs from 461 to 471 cm⁻¹.", "It's calculated as a metal, without LO–TO splitting, so if the real crystal has a gap, the top of each band of modes may be too low.", "The forces are those of its calculated ferromagnetic order at 0 K.", "The remaining notes are on the crystal's structure and ground state.", "Another structure of this formula, one from the Materials Project in space group C2/c, lies 15 meV per atom below the crystal."]}, "run_times": {"this_property": ["Our DFT code, r²SCAN single point, 50 runs (spin-polarised): from 17 s (12 atoms, 8×8×8 k-mesh) to 2.5 min (24 atoms, 256 k-points) on 16 vCPUs (AMD EPYC), summing to 78 min.", "phonopy, phonon spectrum and thermal properties from given force constants (12 atoms): 2 s on 4 vCPUs (Intel Xeon).", "phonopy, phonon density of states from given force constants (12 atoms): 2 s on 4 vCPUs (Intel Xeon).", "phonopy, phonon dispersion from given force constants (12 atoms): 1 s on 4 vCPUs (Intel Xeon).", "Together these used 21 vCPU-hours."]}}